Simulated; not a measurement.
{"formula": "La4IrTeS2", "space_group": "P2/m", "property": "electric field gradients and quadrupole couplings", "method": {"name": "r²SCAN+rVV10", "program": "our DFT code", "known_error": "These runs use's own PAW data, which differ from the ground state's."}, "notes": ["The gradients are for atoms at rest. Vzz is the tensor's principal value of largest size. A coupling is the size of eQVzz/h, for the isotope's tabulated quadrupole moment Q (Stone, IAEA, INDC(NDS)-0833, 2021). A site's number counts its element's sites in the structure's order.", "Spin–orbit coupling is left out, which can move the gradients at and beside Ir and Te. In our tests it moved some heavy elements' by next to nothing, and Bi's in Bi₂Se₃ by over half."], "caution": "Some of these results are doubtful; see the notes after them.", "values": {"sites": {"La1": {"Vzz_1e21_V_per_m2": -3.36, "asymmetry": 0.12, "isotope": "139La", "quadrupole_coupling_size_MHz": 16.7, "highest_NQR_line_MHz": 3.58}, "La2": {"Vzz_1e21_V_per_m2": -4.71, "asymmetry": 0.03, "isotope": "139La", "quadrupole_coupling_size_MHz": 23.4, "highest_NQR_line_MHz": 5.02}, "Ir": {"Vzz_1e21_V_per_m2": -44.9, "asymmetry": 0.19, "Vzz_axis": "towards a neighbouring La", "isotope": "191Ir", "quadrupole_coupling_size_MHz": 886, "highest_NQR_line_MHz": 446}, "Te": {"Vzz_1e21_V_per_m2": 2.46, "asymmetry": 0.54}, "S1": {"Vzz_1e21_V_per_m2": 1.31, "asymmetry": 0.48, "isotope": "33S", "quadrupole_coupling_size_MHz": 2.2, "highest_NQR_line_MHz": 1.14}, "S2": {"Vzz_1e21_V_per_m2": -1.1, "asymmetry": 0.84, "isotope": "33S", "quadrupole_coupling_size_MHz": 1.85, "highest_NQR_line_MHz": 1.03}}}, "structure": {"cell": {"a": 7.436, "b": 4.213, "c": 7.629, "beta": 109.93}, "sites": [["La", "2m", 0.2747, 0, 0.7658], ["La", "2n", 0.2328, 0.5, 0.2179], ["Ir", "1a", 0, 0, 0], ["Te", "1f", 0, 0.5, 0.5], ["S", "1e", 0.5, 0.5, 0], ["S", "1g", 0.5, 0, 0.5]], "relaxed_in": "r²SCAN+rVV10", "starting_structure": "a calculated one from the Alexandria database"}, "ground_state": {"method": "r²SCAN+rVV10", "program": "our DFT code", "energy_above_hull_meV_per_atom": 86, "magnetic_order": "none"}, "repeats": [{"of": "a calculation of field gradients", "report": ["Electric field gradients at Ir, by VASP in r²SCAN+rVV10, for the crystal at rest. Vzz is the tensor's principal value of largest size, in 10²¹ V/m², and η its asymmetry. C_Q is the size of eQVzz/h, for ¹⁹¹Ir, which has spin 3/2 and Q = +816 mb. Every atom is held where it was in our DFT code's calculation of the field gradients.", "Ir: Vzz = −48.6 towards a neighbouring La and η = 0.18, so ¹⁹¹Ir has C_Q = 959 MHz and its NQR line at 482 MHz.", "Vzz at other sites: La1 −3.16, La2 −4.80, Te +2.38, S1 +1.28, S2 −1.09.", "Spin–orbit coupling is left out, which can move the gradients at and beside Ir and Te.", "The number of sites follows from the structure, which the repeat holds, so it isn't checked.", "In our repeats of about 150 crystals, VASP's gradients of over 10²¹ V/m² at Os to Hg differed in size from those of our DFT code by a median 19%, and were the larger four times in five."]}], "notes_on_the_results": {"notes": ["By Löwdin's projections in our DFT code, Ir's d orbitals hold 8.13 electrons, and dxy + dx²−y² − (dxz + dyz)/2 − dz² is +0.01, with z along the axis of Vzz. These counts move charge from anions to cations, so they compare only between sites with like neighbours, and to about 0.03 electron. A positive imbalance makes Vzz more positive, but uneven p orbitals, which aren't counted, often outweigh it.", "The gradient at Ir is less sure than the known error says.", "At La1, La2, Te, S1 and S2, a coarser mesh of k-points may change the gradient by up to a quarter, or by 0.04 × 10²¹ V/m² where it is small.", "Where the asymmetry is near 1, Vzz's sign and axis say little."]}, "run_times": {"this_property": ["Our DFT code, r²SCAN+rVV10 single point with electric field gradients (8 atoms, 1,760 k-points): 67 s on 16 vCPUs (Intel Xeon).", "Our DFT code, r²SCAN+rVV10 single point with electric field gradients on a coarser k-mesh as a check (8 atoms, 864 k-points): 2.5 min on 4 vCPUs (Intel Xeon).", "Our DFT code, r²SCAN+rVV10 single point (8 atoms, 384 k-points): 16 s on 16 vCPUs (AMD EPYC).", "Together these used 32 vCPU-minutes."]}}